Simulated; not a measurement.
{"formula": "HfRhAs", "space_group": "Pnma", "property": "electric field gradients and quadrupole couplings", "method": {"name": "r²SCAN", "program": "dft", "known_error": "These runs use's own PAW data, which differ from the ground state's."}, "notes": ["The gradients are for atoms at rest. Vzz is the tensor's principal value of largest size. A coupling is the size of eQVzz/h, for the isotope's tabulated quadrupole moment Q (Stone, IAEA, INDC(NDS)-0833, 2021).", "Spin–orbit coupling is left out, which can move the gradients at and beside Hf. In our tests it moved some heavy elements' by next to nothing, and Bi's in Bi₂Se₃ by over half."], "caution": "Some of these results are doubtful; see the notes after them.", "structure": {"cell": {"a": 6.578, "b": 3.901, "c": 7.565}, "sites": [["Hf", "4c", 0.03, 0.25, 0.185], ["Rh", "4c", 0.1421, 0.25, 0.5646], ["As", "4c", 0.2527, 0.25, 0.8787]], "relaxed_in": "r²SCAN", "starting_structure": "a calculated one from the Open Quantum Materials Database"}, "values": {"sites": {"Hf": {"Vzz_1e21_V_per_m2": -9.23, "asymmetry": 0.07, "isotope": "177Hf", "quadrupole_coupling_size_MHz": 752, "highest_NQR_line_MHz": 161}, "Rh": {"Vzz_1e21_V_per_m2": 1.04, "asymmetry": 0.11}, "As": {"Vzz_1e21_V_per_m2": 5.28, "asymmetry": 0.01, "Vzz_axis": "at 15° to its shortest bond (to Rh)", "isotope": "75As", "quadrupole_coupling_size_MHz": 39.7, "highest_NQR_line_MHz": 19.8}}}, "ground_state": {"method": "r²SCAN", "program": "dft", "energy_above_hull_meV_per_atom": 17, "magnetic_order": "none"}, "notes_on_the_results": {"notes": ["Among the atoms of As, Vzz lies along 2 different directions.", "By Löwdin's projections in the DFT code, As's p orbital along the axis of Vzz holds 1.20 electrons, and the two across it 1.26 each on average. These counts move charge from anions to cations, so they compare only between sites with like neighbours, and to about 0.03 electron. In our tests an imbalance of under 0.2 electron followed the gradient poorly.", "At Hf and Rh, a coarser mesh of k-points may change the gradient by up to a quarter, or by 0.04 × 10²¹ V/m² where it is small.", "The remaining notes are on the crystal's structure and ground state.", "The crystal lies 17 meV per atom above another structure of this formula, one from Alexandria in space group F-43m.", "The ground state's bands, in r²SCAN, touch or overlap only slightly, and that functional can close a real gap."]}, "run_times": {"this_property": ["r²SCAN single point with electric field gradients (12 atoms, 924 k-points): 51 s on 4 vCPUs (Intel Xeon).", "r²SCAN single point with electric field gradients on a coarser k-mesh as a check (12 atoms, 450 k-points): 75 s on 4 vCPUs (Intel Xeon).", "r²SCAN single point (12 atoms, 200 k-points): 31 s on 4 vCPUs (AMD EPYC).", "Together these used 10 vCPU-minutes."]}}